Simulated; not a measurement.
{"formula": "Si(CN2)2", "space_group": "Pn-3m", "property": "core-level shift in X-ray photoemission", "of": {"line": "C 1s", "reference": "graphite, in space group 194"}, "method": {"name": "r²SCAN without spin–orbit coupling, with a core electron taken out of one atom in a supercell of 28 atoms, and the valence electrons relaxed (ΔSCF). Our own script subtracts the reference crystal's result", "program": "VASP 6.6.1, with our DFT code and pydefect 0.10.1 for a charged supercell's images", "known_error": "In our tests on 31 lines of mostly covalent crystals with a gap and no oxygen or halogen, it missed the measured shifts by 0.3 eV on average, usually too high, and by about 0.9 in diamond, AlN and ZnS, while in ionic oxides most shifts were about 1 eV too high."}, "notes": ["The hole leaves the supercell charged. The screening part includes a correction of +1.00 eV for its periodic images, with the electrons' permittivity of 2.5 that our DFT code gives in r²SCAN.", "Counted from the valence band's top, as the known error's measurements of such crystals are too, a shift tells as much of that top as of the atom's charge. Counted from the Fermi level, as most spectra are, the line would lie higher by up to that top's real distance from the conduction band. The top is r²SCAN's, whose error differs between kinds of state, so a small shift between two crystals with unlike tops may be the functional's.", "A positive shift is a higher binding energy than the reference's. The initial-state part is from the level's depth in the ground state, and the screening part is positive where the hole is screened less well than in the reference. Satellites, vibrations and surfaces are left out.", "The level's depth is from the crystal's own cell, and the screening part from two runs of the supercell with the same settings, with the hole and without. There the hole's atom is a species of its own, and the others may have softer PAW files.", "The reference was calculated at its measured structure.", "The remaining notes are on the crystal's structure and ground state.", "The gap in r²SCAN is typically 20 to 30% too narrow, by our tests."], "structure": {"origin_choice": 2, "cell": {"a": 6.641}, "sites": [["Si", "2a", 0.25, 0.25, 0.25], ["C", "4b", 0, 0, 0], ["N", "8e", 0.1043, 0.1043, 0.1043]], "relaxed_in": "r²SCAN", "starting_structure": "a calculated one from the Materials Project"}, "values": {"binding_energy_from_the_valence_band_top_eV": 286.45, "binding_energy_shift_eV": 2.05, "initial_state_part_eV": 0.12, "screening_part_eV": 1.93, "counted_from": "the valence band's top", "reference_counted_from": "the Fermi level"}, "ground_state": {"method": "r²SCAN", "program": "our DFT code", "energy_above_hull_meV_per_atom": 222, "magnetic_order": "none"}, "run_times": {"this_property": ["Our DFT code, r²SCAN DFPT permittivity and Born charges with their ground state (14 atoms, 32 k-points, further k-points of its own for the field's response): 12 s on 4 vCPUs (AMD EPYC).", "pydefect, image-charge correction: 1 s on 4 vCPUs (Intel Xeon).", "Its runs, timed or not, include those on its reference."]}}